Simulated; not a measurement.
{"formula": "ZnGa2S4", "space_group": "I-4", "property": "point defect", "of": {"defect": "S vacancy"}, "method": {"name": "r²SCAN supercell at one k-point, searched from several starting structures in PBEsol, corrected for its size, and set against HSE06's band edges", "program": "VASP 6.6.1, with our DFT code for the band edges and the permittivity, and pydefect 0.10.1 for the correction", "known_error": "Seven anion vacancies' levels were 0.6 eV from measured ones on average; formation energies were 0.5 eV off for Schottky and Frenkel pairs, nearly all in halides, and a like calculation of neutral oxygen vacancies was 0.8 eV off."}, "notes": ["Charges from +2 to −2 were calculated, in a supercell of 56 atoms whose images lie 10.6 Å apart. There, at one mean-value k-point, away from Γ, VASP relaxed 14 defect structures with PBEsol, and then, with r²SCAN, the best at each charge that the defect held. A relaxation stops, often at its first step in the second functional, once it is predicted to gain under 4 meV more in the first or 8 meV in the second, and that gain is counted. One that runs out of steps may have up to 50 meV left. The size correction (after Kumagai and Oba) uses a static permittivity of 8.4 to 8.9 by axis.", "The remaining notes are on the crystal's structure and ground state.", "The gap in r²SCAN is typically 20 to 30% too narrow, by our tests."], "caution": "Some of these results are doubtful; see the notes after them.", "structure": {"cell": {"a": 5.311, "c": 10.399}, "sites": [["Zn", "2a", 0, 0, 0], ["Ga", "2b", 0, 0, 0.5], ["Ga", "2c", 0, 0.5, 0.25], ["S", "8g", 0.241, 0.2503, 0.6301]], "relaxed_in": "r²SCAN", "starting_structure": "a calculated one from the Materials Project"}, "values": {"host_band_gap_eV": 3.54, "stable_charges": [2, 0, -2], "further_charges_may_be_stable": true, "transition_levels": [{"charges": "+2/0", "above_valence_band_eV": 1.24, "below_conduction_band_eV": 2.31}, {"charges": "0/-2", "above_valence_band_eV": 2.85, "below_conduction_band_eV": 0.69}], "formation_energy_with_fermi_level_at_valence_band_top_eV": {"+2": -0.74, "+1": 0.92, "0": 1.74, "-1": 4.65, "-2": 7.44}, "formation_energy_with_fermi_level_in_mid_gap_eV": 1.74, "growth_for_these_energies": {"favours_the_defect": "most", "chemical_potentials_from_elements_at_0_K_eV": {"S": -1.16}, "in_equilibrium_with": ["solid ZnS from the Materials Project", "solid GaS from the Materials Project"]}, "opposite_growth": {"chemical_potentials_from_elements_at_0_K_eV": {"S": 0.0}, "in_equilibrium_with": ["elemental S"], "adds_to_formation_energy_eV": 1.16}, "capture_of_a_carrier": {"charge_before": 2, "captures": "electron", "zero_phonon_line_eV": 1.88, "relaxation_energy_eV": 1.05, "mean_phonon_energy_meV": 15, "huang_rhys_factor": 69.5, "classical_barrier_to_nonradiative_capture_eV": 0.16, "emission_peak_if_radiative_eV": 0.83, "emission_width_at_300_K_eV": 0.56}}, "ground_state": {"method": "r²SCAN", "program": "our DFT code", "energy_above_hull_meV_per_atom": 0, "magnetic_order": "none"}, "notes_on_the_results": {"notes": ["Aligned by the mean electrostatic potential, HSE06's valence-band top lies 0.41 eV below r²SCAN's, and its conduction-band bottom 0.20 eV above r²SCAN's, whose gap is 2.93 eV with the supercell's settings. Unless it is said below, a deep level stays put while those edges move, so its depth changes by that edge's shift.", "The level (+2/0) takes more than one electron at once (negative U), and there the charge +1 lies 0.42 eV higher. The level (0/−2) takes more than one electron at once, but there the charge −1 lies 0.06 eV higher, so near that a negative U isn't shown.", "At a charge of +2, its 2 nearest Ga (at first 2.29 Å away) move about 0.6 Å outwards, and its nearest Zn (at first 2.34 Å away) moves about 0.6 Å outwards. At a charge of 0, its 2 nearest Ga (at first 2.29 Å away) move about 0.4 Å inwards, and its nearest Zn (at first 2.34 Å away) moves about 0.55 Å outwards. At a charge of −2, one Zn atom nearby moves 1.1 Å towards the site, and then has 2 Ga at 2.46 to 2.51 Å and 2 S at 2.55 Å.", "At a charge of +2 the defect can capture an electron from the conduction-band bottom, which frees 1.88 eV. The atoms then move, by 7.6 amu^½ Å in mass-weighted distance, and give 1.05 eV to phonons, so the emission peaks at 0.83 eV. Of that relaxation, 0.10 eV is the correction for the cell's size, mostly for the ions' polarisation beyond it. The motion and its forces are only those within the cell. By the forces that set off that motion, the phonons' mean energy is 15 meV, and so the Huang–Rhys factor is 70. That makes the band 0.30 eV wide at half its height in the cold, and 0.56 eV at 300 K. The two states' parabolas cross 0.16 eV up, which is the classical barrier to capture without light. Any error in HSE06's gap passes into these energies. This capture is at the level (+2/+1), 1.66 eV above the valence-band top and 1.88 eV below the conduction-band bottom. That isn't among the levels above, since the state at a charge of +1 misses being stable by 0.42 eV where it comes nearest. In that state, with one unpaired electron and 47% of the atoms' spin on two Ga, its 2 nearest Ga (at first 2.29 Å away) move about 0.05 Å outwards, and its nearest Zn (at first 2.34 Å away) moves about 0.55 Å outwards. Stiff modes rule the phonons' mean energy, so the Huang–Rhys factor is a lower bound. In our tests in GaN, this method's emission peaks were 0.15 to 0.9 eV too low.", "With the Fermi level less than 0.37 eV above the valence-band top its energy is below zero, so it would form until it had pushed the Fermi level back.", "Only the nearest neighbours are listed, so longer bonds may be left out. HSE06 often makes so wide a gap too narrow, by a few tenths of an eV or, in the widest, by over 2 eV, so levels may lie further from one edge or both than is given, and one just inside the true gap may be missed. The edges' error also passes into the formation energies of charged states, and of those with a shallow or localised carrier."]}, "run_times": {"this_property": ["Our DFT code, r²SCAN single point (7 atoms, 75 k-points): 6 s on 4 vCPUs (AMD EPYC).", "Our DFT code, HSE06 single point with band energies (7 atoms, 75 k-points, bands at 3 k-points): 35 s on 16 vCPUs (AMD EPYC).", "Our DFT code, r²SCAN single point with band energies (7 atoms, 128 k-points, bands at 4 k-points): 7 s on 4 vCPUs (AMD EPYC).", "Our DFT code, r²SCAN DFPT Γ-point phonons, permittivity and Born charges with their ground state (7 atoms, 5×5×5 k-mesh, further k-points of its own for the field's response): 15 s on 16 vCPUs (AMD EPYC).", "pydefect, finite-size charge corrections, 16 runs: 2 to 4 s each on 4 vCPUs, summing to 45 s.", "Its runs, timed or not, include those on the perfect crystal, and any on an element, but not those behind its hull of competing phases."]}}